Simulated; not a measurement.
{"formula": "Sc3As2", "space_group": "Pnma", "property": "orbital make-up of the electronic states", "method": {"name": "r²SCAN, with Löwdin's projections of the states", "program": "our DFT code", "known_error": "In our tests on 61 crystals, our DFT code and VASP agreed within 0.05 eV on a centre and 1 point on a share nine times in ten, but another choice of orbitals often changes a share by 10 to 60% of itself, and typically moves a centre by 0.1 eV, or by 0.3 for an early metal's d and 0.7 for a metal's p."}, "notes": ["Our DFT code projects the states on free atoms' orbitals, made orthogonal by Löwdin's method, and our own script averages over energy, so counts and shares are approximate.", "A shell's centre is the mean energy of the middle 80% of its filled states, over all its element's atoms, and its marks are the means around their 10% and 90% points. Its count includes its share of the bonds, so a formally empty shell has one too.", "Energies are from the Fermi level, and states are counted down to −17 eV. A shell may have gaps between its marks, so its centre is a mean and needn't be a level. Weight in a distant band can pull a mark far out, and the centre too.", "Densities of states are of both spins, and are converged to about 5%, except beside narrow peaks and in dips. Those at the Fermi level are averaged over about 0.1 eV, so beside a steep edge they take in its tail.", "The rest of the states lies in shells that aren't named, such as most elements' outer s, or in no orbital, as between the atoms. Most metals' empty p shells aren't projected on, so their neighbours' counts and shares take in part of that weight.", "The d shell of Sc is wide enough to take in part of the neighbours' states, so its weight in the filled states and at the Fermi level can be too high.", "The remaining notes are on the crystal's structure and ground state.", "A real form can lie above another if it is made at high pressure or temperature. DFT can also misrank two forms, as r²SCAN puts rutile above anatase, and hcp Co above bcc."], "caution": "The crystal's structure or ground state is in some doubt; see the notes after the results.", "values": {"filled_shells": {"Sc 3d": {"electrons_per_atom": 1.9, "centre_eV": -2.0, "lower_mark_eV": null, "upper_mark_eV": -0.2}, "As 4s": {"electrons_per_atom": 1.6, "centre_eV": -11.38, "lower_mark_eV": -11.9, "upper_mark_eV": -10.4}, "As 4p": {"electrons_per_atom": 4.1, "centre_eV": -3.36, "lower_mark_eV": -4.8, "upper_mark_eV": -2.2}}, "states_at_the_fermi_level_per_eV_per_atom": 0.64, "mean_states_per_eV_per_atom_in_ranges_from_the_fermi_level": {"−1.5 to 0 eV": 0.4, "−0.3 to 0 eV": 0.7, "0 to 0.3 eV": 0.67, "0 to 1.5 eV": 0.75}, "shares_at_the_fermi_level_percent": {"Sc 3d": 86, "As 4p": 4, "the rest": 9}, "states_at_the_fermi_level_per_eV_per_atom_of_its_element": {"Sc 3d": 0.92, "As 4s": 0.005, "As 4p": 0.07}}, "structure": {"cell": {"a": 10.419, "b": 3.827, "c": 10.317}, "sites": [["Sc", "4c", 0.0474, 0.25, 0.1333], ["Sc", "4c", 0.2243, 0.25, 0.7972], ["Sc", "4c", 0.3715, 0.25, 0.0635], ["As", "4c", 0.3134, 0.25, 0.4962], ["As", "4c", 0.4864, 0.25, 0.8219]], "relaxed_in": "r²SCAN", "starting_structure": "a measured one from the Crystallography Open Database"}, "ground_state": {"method": "r²SCAN", "program": "our DFT code", "energy_above_hull_meV_per_atom": 9, "magnetic_order": "ferromagnetic", "kind_of_order_is_decided_in_this_method": false}, "notes_on_the_results": {"notes": ["Part of Sc 3d lies far down, among the s bands, which pull its lower mark down to −6.5 eV, so that isn't given as a value.", "Within 1.5 eV of the Fermi level the density of states, per eV and atom and averaged over about 0.1 eV, is highest (1.02) at −0.40 eV. Unaveraged, it is under 0.002, as in a gap or a very light band, from about −1.32 to −1.07 eV.", "The remaining notes are on the crystal's structure and ground state.", "The crystal lies 9 meV per atom above another structure of this formula, one from the Materials Project in space group Pnma too but with its atoms arranged differently.", "The magnetic order is undecided, since the lowest states are too close to rank with confidence. DFT often gives a metal weak moments that the real one lacks, so this one's may not be real."]}, "run_times": {"this_property": ["Our DFT code, r²SCAN single point with density of states (20 atoms, 144 k-points, 833-point k-mesh for the density of states, spin-polarised): 2.9 min on 16 vCPUs (AMD EPYC)."]}}